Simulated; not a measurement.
{"formula": "Ti8Sn", "space_group": "I4/mmm", "property": "magnetic moments under pressure", "method": {"name": "r²SCAN, from cells of slightly less and more volume with the shape and atoms relaxed, at 0 K", "program": "dft", "known_error": "In our tests of r²SCAN on three strongly magnetic metals, the net moment's fall with pressure was within 12% of the measured one in two of them, but three times too small in YFe₂, and in 29 crystals whose d ln m/d ln V was 1 or more, another meta-GGA found no magnetic order in half, and typically differed by a factor of two in the rest."}, "notes": ["The values leave out spin–orbit coupling."], "caution": "The crystal's structure or ground state is in some doubt; see the notes after the results.", "structure": {"cell": {"a": 8.945, "c": 3.972}, "sites": [["Ti", "8h", 0.329, 0.329, 0], ["Ti", "8i", 0.3378, 0, 0], ["Sn", "2a", 0, 0, 0]], "relaxed_in": "r²SCAN", "starting_structure": "a calculated one from the Alexandria database"}, "values": {"log_moment_slope_with_log_volume": null, "hydrostatic_bulk_modulus_GPa": 109}, "ground_state": {"method": "r²SCAN", "program": "dft", "energy_above_hull_meV_per_atom": 42, "magnetic_order": "antiferromagnetic", "kind_of_order_is_decided_in_this_method": false}, "notes_on_the_results": {"notes": ["With 2% less and more volume (steps of 0.02 in ln V), and the shape and atoms relaxed, in the same magnetic order, the pressure changes by +2.27 and −2.09 GPa, which is a bulk modulus of 109 GPa. Each 1% of volume changes a by 0.31% and c by 0.39%.", "The moments are lost when squeezed, so no slope is given. From the squeezed cell to the stretched one, the integral of the spin density's size is 0.000, 0.202 and 0.294 μB per atom.", "The remaining notes are on the crystal's structure and ground state.", "The magnetic order is undecided, since the lowest states are too close to rank with confidence. DFT often gives a metal weak moments that the real one lacks, so this one's may not be real."]}, "run_times": {"this_property": ["r²SCAN relaxation in a fixed cell, 7 runs (9 atoms, 648 k-points, spin-polarised): from 44 s (1 step) to 1.7 min (3 steps) on 16 vCPUs (AMD EPYC), summing to 9.3 min."]}}